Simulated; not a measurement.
{"formula": "NaAlSi", "space_group": "P4/nmm", "property": "relaxed structure and formation energy", "method": {"name": "r²SCAN", "program": "dft", "known_error": "On alloys and other crystals with few anions or none in our tests, it missed measured formation enthalpies by 0.05 eV per atom and volumes by 1.5% on average. Its competing phases and elements may have used one too. Put on one zero, their energies agreed within 0.13 meV per atom in nine of ten, but about one magnetic run in fifty ended in another state."}, "notes": ["A learned potential took the relaxation's first steps, and DFT finished it. No distortion of lower symmetry was looked for, except any that an order of spins or orbitals brings, so the crystal may be unstable against one.", "The hull is built from a list of measured and predicted phases of these elements, in the same method. Most of those were relaxed by a learned potential and then loosely by DFT, which in a few left the potential's cell as it was.", "The formation energy is relative to bcc Na, fcc Al and diamond Si.", "Our list of phases has no other structure of this formula, so none was compared."], "caution": "Some of these results are doubtful; see the notes after them.", "structure": {"origin_choice": 2, "cell": {"a": 4.107, "c": 7.325}, "sites": [["Na", "2c", 0.25, 0.25, 0.3628], ["Al", "2a", 0.75, 0.25, 0], ["Si", "2c", 0.25, 0.25, 0.7918]], "relaxed_in": "r²SCAN", "before_relaxation": {"source": "a measured one from the Crystallography Open Database", "space_group": "P4/nmm", "origin_choice": 2, "cell": {"a": 4.135, "c": 7.379}, "sites": [["Na", "2c", 0.25, 0.25, 0.378], ["Al", "2a", 0.75, 0.25, 0], ["Si", "2c", 0.25, 0.25, 0.777]]}}, "values": {"formation_energy_eV_per_atom": -0.148, "energy_above_hull_meV_per_atom": 0, "cohesive_energy_eV_per_atom": 3.26, "band_gap_eV": 0.0, "states_at_fermi_level_per_eV_per_atom": 0.13, "unenhanced_sommerfeld_coefficient_mJ_per_K2_per_mol_of_atoms": 0.3, "density_g_per_cm3": 2.1, "volume_Å3_per_atom": 20.59, "magnetic_order": "none", "dimensions_of_bonding": 3, "is_polar": false, "nearest_neighbours_Å": {"Al–Si": 2.56, "Na–Si": 3.12}, "neighbours": {"Na": "5 Si (4 at 3.12 and 1 at 3.14 Å), 4 Al at 3.36 Å and 4 Na at 3.53 Å", "Al": "4 Si at 2.56 Å, 4 Al at 2.90 Å and 4 Na at 3.36 Å", "Si": "4 Al at 2.56 Å and 5 Na (4 at 3.12 and 1 at 3.14 Å)"}, "lowest_mixture_of_other_formulas": [{"formula": "NaSi", "space_group": "C2/c", "share_of_atoms": 0.667, "formation_energy_eV_per_atom": -0.069, "structure_is_from": "the Materials Project"}, {"formula": "Al", "share_of_atoms": 0.333}], "energy_above_that_mixture_meV_per_atom": -102}, "measured": ["Measured at an unlisted temperature: a = 4.135 Å and c = 7.379 Å (Zeitschrift für Naturforschung B 34, 352, 1979; COD 7221265). The relaxed volume is 2.1% smaller. In the measured cell, the relaxed fractional coordinates put every atom within 0.12 Å of its measured place. One Na atom's 4 nearest Na in the measured crystal lie at a mean of 3.43 Å, and in the relaxed one the same atoms lie at a mean of 3.53 Å. Either the calculation or the measurement may be at fault, since published coordinates are often much less sure than the cell.", "The measured Debye temperature is 385 K, from the low-temperature heat capacity, on a single crystal (Yamada et al., arXiv:2102.09782, 2021).", "The measured superconducting critical temperature is 6.8 K, from the heat capacity, on a single crystal (Yamada et al., arXiv:2102.09782, 2021).", "The measured Sommerfeld coefficient is 2.17 mJ/K² per mole of formula units, from 2.2 to 7 K, from the heat capacity, on a single crystal (Yamada et al., arXiv:2102.09782, 2021).", "Measured: Sommerfeld coefficient 0.723 mJ/(K² mol of atoms) (from 2.2 to 7 K, from the heat capacity, on a single crystal).", "Measured: volume 21.03 Å³/atom (diffraction)."], "notes_on_the_results": {"notes": ["The states at the Fermi level are averaged over about 0.1 eV. Its bands overlap so little that this average may be what gives it most of them, so they and the Sommerfeld coefficient are only rough.", "The relaxed crystal is itself among the listed phases, one from the Materials Project, and the Materials Project or the COD lists a sample in its space group.", "No moments survive from a start with parallel spins.", "It has no gap, as the valence and conduction bands overlap, by at least 0.20 eV.", "Its bands, in r²SCAN, touch or overlap only slightly, and that functional can close a real gap."]}, "run_times": {"relaxation_and_ground_state": ["r²SCAN single point, 4 runs (6 atoms): from 5 s (294 k-points, light settings) to 9 s (64 k-points, spin-polarised) on 4 vCPUs (AMD EPYC), summing to 29 s.", "r²SCAN relaxation (6 atoms, 294 k-points, 6 steps): 10 s on 4 vCPUs (AMD EPYC).", "r²SCAN single point with band energies, 3 runs (6 atoms, 384 k-points): from 8 s (bands at 10 k-points) to 11 s (bands at 186 k-points) on 4 vCPUs (AMD EPYC), summing to 28 s.", "r²SCAN single point with band energies (6 atoms, 384 k-points, bands at 539 k-points): 7 s on 16 vCPUs (AMD EPYC).", "Together these used 6.3 vCPU-minutes."]}}